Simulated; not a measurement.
{"formula": "Mg2AuAlSe4", "space_group": "I-42m", "property": "refractive index and optical absorption", "method": {"name": "r²SCAN+rVV10 by independent particles, moved to HSE06's gap, without excitons, local fields, phonons or spin–orbit coupling", "program": "dft", "known_error": "In our tests on 54 crystals with direct gaps over 1.2 eV, it missed the refractive index measured below the gap by 3% on average, while Abbe numbers were about a quarter too high, and absorption near the edge was often only half the measured."}, "notes": ["If p, d or f levels of Au form a band edge, spin–orbit coupling mixes them, which can shrink the spread between polarisations.", "The onsets share the error of HSE06's gap. In our tests on 150 semiconductors to which it gave 1 to 4 eV, HSE06 missed the measured gap by 0.3 eV on average, and was up to about 1 eV too narrow in ionic ones.", "The remaining notes are on the crystal's structure and ground state.", "The gap in r²SCAN+rVV10 is typically 20 to 30% too narrow, by our tests."], "caution": "Some of these results are doubtful; see the notes after them.", "values": {"refractive_index_at_long_wavelengths": 2.38, "electronic_permittivity": 5.68, "refractive_index_at_589_nm": 2.57, "refractive_index_at_589_nm_by_polarisation": {"across c": 2.61, "along c": 2.49}, "birefringence_at_long_wavelengths": 0.09, "birefringence_at_589_nm": 0.115, "abbe_number": null, "onset_of_direct_absorption_at_1_per_μm_eV": 2.43, "onset_above_band_gap_eV": 0.19, "onset_of_direct_absorption_at_10_per_μm_eV": 3.41, "direct_absorption_at_589_nm_per_μm": 0, "efficiency_of_an_ideal_solar_cell_0.5_μm_thick_by_direct_absorption_percent": 13.4}, "structure": {"cell": {"a": 5.92, "c": 11.374}, "sites": [["Mg", "4d", 0, 0.5, 0.25], ["Au", "2a", 0, 0, 0], ["Al", "2b", 0, 0, 0.5], ["Se", "8i", 0.2324, 0.2324, 0.3783]], "relaxed_in": "r²SCAN+rVV10", "starting_structure": "a calculated one from the Alexandria database"}, "ground_state": {"method": "r²SCAN+rVV10", "program": "dft", "energy_above_hull_meV_per_atom": 74, "magnetic_order": "none"}, "notes_on_the_results": {"notes": ["Every transition is moved up by 0.54 eV, which makes the least direct gap 2.30 eV, as in HSE06. The band gap in HSE06 is 2.25 eV, and without phonons nothing is absorbed between the two.", "The transition across r²SCAN+rVV10's least direct gap, at Γ, is allowed: its Kane energy 2|p|²/m is 1.97 eV, as a mean over polarisations (0.00 across c and 5.9 along c). Another strong transition lies only 0.14 eV higher, and isn't counted.", "Some polarisation reaches 1 per μm at 2.33 eV, and at 2.46 eV all of them do, a spread of 0.13 eV. By axis, it is first reached at 2.46 eV across c and 2.33 eV along c.", "Up to 9 eV, the mean ε₂, smoothed, has peaks of 6.3 at 4.0 eV and 11 at 7.3 eV.", "The mean index rises by 0.2027 from 656 to 486 nm, for an Abbe number of 7.8, which doesn't count, since the crystal absorbs at or near those wavelengths.", "Sunlight (AM1.5G) offers 9.8 mA/cm² above the band gap of 2.25 eV, of which a film 500 nm thick on a mirror, with no reflection at its front, absorbs 7.5 by direct transitions. With only the radiative loss of a perfect absorber with that gap, a film's efficiency would be 13.4%.", "Spin–orbit coupling, which is left out, narrows the least direct gap by 0.08 eV, and may move the onsets by as much."]}, "run_times": {"this_property": ["HSE06 single point with band energies (8 atoms, 75 k-points, bands at 5 k-points): 46 s on 16 vCPUs (AMD EPYC).", "r²SCAN+rVV10 single point with independent-particle optics, 2 runs (8 atoms, 75 k-points): 24 s (1 k-point for the optics, 15 empty bands) and 94 s (37 empty bands) on 4 vCPUs (AMD EPYC).", "Together these used 20 vCPU-minutes."]}}